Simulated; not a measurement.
{"formula": "Ba5Mn5O14", "space_group": "Ama2", "property": "Bader charges", "method": {"name": "r²SCAN+U (U = 1.7 eV on Mn), with Bader's analysis of the density", "program": "our DFT code", "known_error": "In our tests on over 100 crystals, our DFT code's and VASP's mean charges of an element differed by 0.01 e in the median, and by about 0.3 e at most, in perchlorates, where our DFT code's match a calculation with all the electrons."}, "notes": ["Sites are numbered by element in the order of the structure's list, and are given only where an element's atoms differ by 0.05 e or more.", "A Bader charge is not an oxidation state: in a salt it's usually smaller, and in an alloy it also counts how the atoms share the space.", "Our own script averages the atoms' charges, and gives any maximum of the density on a bond between two like atoms of a non-metal or metalloid to those atoms.", "The remaining notes are on the crystal's structure and ground state.", "In our tests on oxides, the gap in r²SCAN with a U missed measured ones by 0.5 eV on average, and was about as often too wide as too narrow.", "r²SCAN+U can choose the wrong magnetic order, or give one to a crystal that really has none."], "structure": {"cell": {"a": 23.486, "b": 9.828, "c": 5.724}, "sites": [["Ba", "4b", 0.25, 0.005, 0], ["Ba", "8c", 0.0461, 0.1674, 0.496], ["Ba", "8c", 0.1406, 0.3383, 0.0056], ["Mn", "4a", 0, 0, 0.99], ["Mn", "8c", 0.1066, 0.502, 0.4994], ["Mn", "8c", 0.1926, 0.1691, 0.4951], ["O", "4b", 0.25, 0.0331, 0.5225], ["O", "4b", 0.25, 0.2518, 0.307], ["O", "8c", 0.0519, 0.4258, 0.2702], ["O", "8c", 0.0516, 0.4267, 0.7128], ["O", "8c", 0.0516, 0.1481, 0.9932], ["O", "8c", 0.1477, 0.0826, 0.2387], ["O", "8c", 0.1513, 0.3389, 0.5092], ["O", "8c", 0.1518, 0.0913, 0.7598]], "relaxed_in": "r²SCAN+U (U = 1.7 eV on Mn)", "starting_structure": "a calculated one from the Materials Project"}, "values": {"mean_charges_e": {"Ba": 1.6, "Mn": 1.85, "O": -1.23}, "charges_of_unlike_sites_e": {"Mn1": 1.93, "Mn2": 1.95, "Mn3": 1.72, "O1": -1.22, "O2": -1.22, "O3": -1.22, "O4": -1.18, "O5": -1.18, "O6": -1.26, "O7": -1.28, "O8": -1.3}, "mean_basin_volumes_Å3": {"Ba": 22.6, "Mn": 7.8, "O": 12.8}}, "ground_state": {"method": "r²SCAN+U", "program": "our DFT code", "energy_above_hull_meV_per_atom": 0, "magnetic_order": "antiferromagnetic"}, "run_times": {"this_property": ["Our DFT code, r²SCAN+U single point with Bader charges (96 atoms, 30 k-points, spin-polarised): 22 min on 16 vCPUs (Intel Xeon)."]}}